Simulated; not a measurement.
{"formula": "HfTiNiRh", "space_group": "F-43m", "property": "orbital make-up of the electronic states", "method": {"name": "r²SCAN, with Löwdin's projections of the states", "program": "our DFT code", "known_error": "In our tests on 61 crystals, our DFT code and VASP agreed within 0.05 eV on a centre and 1 point on a share nine times in ten, but another choice of orbitals often changes a share by 10 to 60% of itself, and typically moves a centre by 0.1 eV, or by 0.3 for an early metal's d and 0.7 for a metal's p."}, "notes": ["Our DFT code projects the states on free atoms' orbitals, made orthogonal by Löwdin's method, and our own script averages over energy, so counts and shares are approximate.", "A shell's centre is the mean energy of the middle 80% of its filled states, over all its element's atoms, and its marks are the means around their 10% and 90% points. Its count includes its share of the bonds, so a formally empty shell has one too.", "Energies are from the Fermi level, and states are counted down to −12 eV, or −17 for Hf 5d and Ti 3d. A shell may have gaps between its marks, so its centre is a mean and needn't be a level. Weight in a distant band can pull a mark far out, and the centre too.", "Densities of states are of both spins, and are converged to about 5%, except beside narrow peaks and in dips. Those at the Fermi level are averaged over about 0.1 eV, so beside a steep edge they take in its tail.", "The rest of the states lies in shells that aren't named, such as most elements' outer s, or in no orbital, as between the atoms. Most metals' empty p shells aren't projected on, so their neighbours' counts and shares take in part of that weight.", "These states are calculated without spin–orbit coupling, which would split Hf 5d."], "structure": {"cell": {"a": 6.27}, "sites": [["Hf", "4a", 0, 0, 0], ["Ti", "4b", 0.5, 0.5, 0.5], ["Ni", "4c", 0.25, 0.25, 0.25], ["Rh", "4d", 0.75, 0.75, 0.75]], "relaxed_in": "r²SCAN", "starting_structure": "a calculated one from the Alexandria database"}, "values": {"filled_shells": {"Hf 5d": {"electrons_per_atom": 3.0, "centre_eV": -3.09, "lower_mark_eV": -4.9, "upper_mark_eV": -0.5}, "Ti 3d": {"electrons_per_atom": 2.8, "centre_eV": -2.32, "lower_mark_eV": -4.5, "upper_mark_eV": -0.2}, "Ni 3d": {"electrons_per_atom": 8.8, "centre_eV": -2.26, "lower_mark_eV": -3.5, "upper_mark_eV": -1.0}, "Rh 4d": {"electrons_per_atom": 8.3, "centre_eV": -3.61, "lower_mark_eV": -4.7, "upper_mark_eV": -1.8}}, "states_at_the_fermi_level_per_eV_per_atom": 0.99, "mean_states_per_eV_per_atom_in_ranges_from_the_fermi_level": {"−1.5 to 0 eV": 0.62, "−0.3 to 0 eV": 1.0, "0 to 0.3 eV": 1.15, "0 to 1.5 eV": 1.35}, "shares_at_the_fermi_level_percent": {"Ti 3d": 39, "Hf 5d": 19, "Ni 3d": 18, "Rh 4d": 12, "the rest": 12}, "states_at_the_fermi_level_per_eV_per_atom_of_its_element": {"Hf 5d": 0.74, "Ti 3d": 1.53, "Ni 3d": 0.72, "Rh 4d": 0.49}}, "ground_state": {"method": "r²SCAN", "program": "our DFT code", "energy_above_hull_meV_per_atom": 118, "magnetic_order": "none"}, "notes_on_the_results": {"notes": ["Within 1.5 eV of the Fermi level the density of states, per eV and atom and averaged over about 0.1 eV, is highest (2.17) at +0.95 eV. It stays above half of that from +0.08 to +1.28 eV. Within 1.5 eV of the Fermi level it is lowest (0.24) at −1.20 eV."]}, "run_times": {"this_property": ["Our DFT code, r²SCAN single point with density of states (4 atoms, 10×10×10 k-mesh, 18×18×18 k-mesh for the density of states): 36 s on 4 vCPUs (Intel Xeon)."]}}